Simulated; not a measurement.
{"formula": "C8H18BrLiN2O4", "space_group": "Fdd2", "property": "electric field gradients and quadrupole couplings", "method": {"name": "r²SCAN+rVV10", "program": "dft", "known_error": "In our tests on 74 crystals, 83 quadrupole couplings of various elements lay typically 10% from the measured ones, and within 25% four times in five, though small ones can be far off."}, "notes": ["The gradients are for atoms at rest. Vzz is the tensor's principal value of largest size. A coupling is the size of eQVzz/h, for the isotope's tabulated quadrupole moment Q (Stone, IAEA, INDC(NDS)-0833, 2021). A site's number counts its element's sites in the structure's order.", "Our tests had no ²H, and no ¹⁴N in a molecule. Where water or a CH₃, NH₃ or NH₄ group turns, a measured coupling is an average, and can be far smaller.", "The remaining notes are on the crystal's structure and ground state.", "The gap in r²SCAN+rVV10 is typically 20 to 30% too narrow, by our tests."], "caution": "Some of these results are doubtful; see the notes after them.", "structure": {"cell": {"a": 14.186, "b": 14.751, "c": 12.225}, "sites": [["Li", "8a", 0, 0, 0.001], ["C", "16b", 0.0208, 0.1995, 0.3859], ["C", "16b", 0.0753, 0.2493, 0.041], ["C", "16b", 0.0966, 0.2369, 0.5613], ["C", "16b", 0.1008, 0.1645, 0.1046], ["O", "16b", 0.0555, 0.0931, 0.0894], ["O", "16b", 0.079, 0.4229, 0.417], ["N", "16b", 0.0176, 0.2577, 0.4853], ["H", "16b", 0.0099, 0.1295, 0.4112], ["H", "16b", 0.0296, 0.325, 0.4603], ["H", "16b", 0.0355, 0.2785, 0.8312], ["H", "16b", 0.0752, 0.3097, 0.0925], ["H", "16b", 0.0892, 0.2081, 0.3475], ["H", "16b", 0.0902, 0.1665, 0.5871], ["H", "16b", 0.0922, 0.2822, 0.6313], ["H", "16b", 0.0877, 0.4985, 0.7674], ["H", "16b", 0.12, 0.0079, 0.7284], ["Br", "8a", 0, 0, 0.5676]], "relaxed_in": "r²SCAN+rVV10", "starting_structure": "a measured one from the Crystallography Open Database"}, "values": {"sites": {"Li": {"Vzz_1e21_V_per_m2": 0.061, "asymmetry": 0.93, "isotope": "7Li", "quadrupole_coupling_size_MHz": 0.059, "highest_NQR_line_MHz": 0.034}, "C1": {"Vzz_1e21_V_per_m2": 4.02, "asymmetry": 0.09}, "C2": {"Vzz_1e21_V_per_m2": 3.75, "asymmetry": 0.27}, "C3": {"Vzz_1e21_V_per_m2": 3.89, "asymmetry": 0.09}, "C4": {"Vzz_1e21_V_per_m2": 3.84, "asymmetry": 0.22}, "O1": {"Vzz_1e21_V_per_m2": -13.7, "asymmetry": 0.42, "isotope": "17O", "quadrupole_coupling_size_MHz": 8.5, "highest_NQR_line_MHz": 2.47}, "O2": {"Vzz_1e21_V_per_m2": -11.8, "asymmetry": 0.72, "isotope": "17O", "quadrupole_coupling_size_MHz": 7.3, "highest_NQR_line_MHz": 2.02}, "N": {"Vzz_1e21_V_per_m2": -3.38, "asymmetry": 0.03, "isotope": "14N", "quadrupole_coupling_size_MHz": 1.67, "highest_NQR_line_MHz": 1.27}, "H1": {"Vzz_1e21_V_per_m2": 2.61, "asymmetry": 0.07, "isotope": "2H", "quadrupole_coupling_size_MHz": 0.18, "highest_NQR_line_MHz": 0.138}, "H2": {"Vzz_1e21_V_per_m2": 2.03, "asymmetry": 0.02, "isotope": "2H", "quadrupole_coupling_size_MHz": 0.14, "highest_NQR_line_MHz": 0.106}, "H3": {"Vzz_1e21_V_per_m2": 2.69, "asymmetry": 0.09, "isotope": "2H", "quadrupole_coupling_size_MHz": 0.186, "highest_NQR_line_MHz": 0.143}, "H4": {"Vzz_1e21_V_per_m2": 2.65, "asymmetry": 0.09, "isotope": "2H", "quadrupole_coupling_size_MHz": 0.183, "highest_NQR_line_MHz": 0.142}, "H5": {"Vzz_1e21_V_per_m2": 2.76, "asymmetry": 0.07, "isotope": "2H", "quadrupole_coupling_size_MHz": 0.19, "highest_NQR_line_MHz": 0.146}, "H6": {"Vzz_1e21_V_per_m2": 2.64, "asymmetry": 0.07, "isotope": "2H", "quadrupole_coupling_size_MHz": 0.182, "highest_NQR_line_MHz": 0.14}, "H7": {"Vzz_1e21_V_per_m2": 2.78, "asymmetry": 0.06, "isotope": "2H", "quadrupole_coupling_size_MHz": 0.192, "highest_NQR_line_MHz": 0.147}, "H8": {"Vzz_1e21_V_per_m2": 2.73, "asymmetry": 0.07, "isotope": "2H", "quadrupole_coupling_size_MHz": 0.189, "highest_NQR_line_MHz": 0.145}, "H9": {"Vzz_1e21_V_per_m2": 2.42, "asymmetry": 0.1, "isotope": "2H", "quadrupole_coupling_size_MHz": 0.168, "highest_NQR_line_MHz": 0.13}, "Br": {"Vzz_1e21_V_per_m2": -1.47, "asymmetry": 0.37, "Vzz_axis": "at 84° to the line to its nearest atom, an H", "isotope": "79Br", "quadrupole_coupling_size_MHz": 10.9, "highest_NQR_line_MHz": 5.6}}}, "ground_state": {"method": "r²SCAN+rVV10", "program": "dft", "energy_above_hull_meV_per_atom": 120, "magnetic_order": "none"}, "notes_on_the_results": {"notes": ["By Löwdin's projections, Br's p orbital along the axis of Vzz holds 1.91 electrons, and the two across it 1.91 each on average. These counts move charge from anions to cations, so they compare only between sites with like neighbours, and to about 0.03 electron. In our tests an imbalance of under 0.2 electron followed the gradient poorly.", "Where the asymmetry is near 1, Vzz's sign and axis say little."]}, "run_times": {"this_property": ["r²SCAN+rVV10 single point with electric field gradients (68 atoms, 4×4×4 k-mesh): 26 s on 16 vCPUs (AMD EPYC).", "r²SCAN+rVV10 single point (68 atoms, 4×4×4 k-mesh): 31 s on 16 vCPUs (AMD EPYC).", "Together these used 15 vCPU-minutes."]}}